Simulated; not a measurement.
{"formula": "Ag2CdGeTe2Se2", "space_group": "Fmm2", "property": "phonon spectrum", "method": {"name": "harmonic phonons by finite displacements in r²SCAN+rVV10", "program": "The DFT code for the forces and phonopy 4.13 for the dynamical matrices, with our own scripts for the force constants, their interpolation and the sums", "known_error": "In our tests on crystals that r²SCAN makes metals without moments, the entropy at 298 K was typically 2% from the measured one and at worst 13% too low (13 crystals), the highest optical frequency at Γ, without any longitudinal shift, typically 4% and at worst 14% (14), and the zone's boundary wasn't tested. Those tests had phonopy's usual interpolation, and not this one, which hasn't been tested against measurement. It's least sure for the softest sound waves, which it can make too stiff or too soft, and so for the displacements, above all in layers, chains or molecules."}, "notes": ["The force constants are from frozen waves at 5 distinct wavevectors, on a superlattice that is at least 12 Å across. The softest waves were calculated again with more k-points.", "The electrons are smeared by 0.15 eV, which weakens any anomaly that comes from the Fermi surface.", "The sums over the modes are given whether or not the crystal survives to each temperature, and leave out anharmonicity, thermal expansion and the electrons' part.", "The k-points can move a metal's low modes far: in our tests a denser mesh raised one by half in one metal, and made a large imaginary one real in another.", "An instability that the Fermi surface causes between the calculated wavevectors could be missed, as could a weak one to a uniform strain.", "The Debye temperature is that of a Debye spectrum with the same mean frequency, and can lie far from the usual one, which rests on the sound waves.", "Wavevectors q are in the reciprocal axes of the conventional cell.", "The values leave out spin–orbit coupling.", "The remaining notes are on the crystal's structure and ground state.", "r²SCAN+rVV10 puts Cu's and Ag's filled d levels too high, so such a compound's gap is typically 0.6 to 1.1 eV too narrow, and can close."], "caution": "Some of these results are doubtful; see the notes after them.", "structure": {"cell": {"a": 8.509, "b": 8.783, "c": 12.304}, "sites": [["Ag", "8b", 0.25, 0.25, 0], ["Cd", "4a", 0, 0, 0.228], ["Ge", "4a", 0, 0, 0.7314], ["Te", "8c", 0, 0.2349, 0.8582], ["Se", "8d", 0.2265, 0, 0.6141]], "relaxed_in": "r²SCAN+rVV10", "starting_structure": "a calculated one from the Open Quantum Materials Database"}, "values": {"has_imaginary_modes": false, "highest_frequency_cm-1": 254, "optical_frequencies_at_gamma_cm-1": [15, 24, 32, 56, 57, 58, 113, 114, 118, 134, 134, 139, 144, 158, 160, 166, 170, 178, 221, 235, 247], "frequencies_at_zone_boundary_cm-1": {"q = (0, 1, 0)": [13, 29, 30, 30, 33, 42, 48, 53, 96, 100, 110, 112, 128, 141, 144, 146, 152, 162, 164, 172, 176, 226, 243, 250], "q = (0, 0, 1)": [13, 20, 21, 31, 34, 48, 49, 52, 80, 87, 118, 121, 136, 143, 144, 144, 155, 159, 166, 170, 172, 227, 240, 254], "q = (1, 0, 0)": [15, 28, 29, 31, 32, 38, 44, 49, 98, 103, 108, 113, 128, 140, 141, 142, 159, 166, 167, 170, 173, 231, 238, 251], "q = (1/2, 1/2, 1/2)": [22, 26, 30, 33, 43, 52, 58, 61, 88, 90, 107, 112, 132, 136, 138, 148, 153, 161, 172, 172, 175, 228, 239, 246]}, "dispersion_cm-1": {"(ζ, 0, 0)": {"ζ = 0": [0, 0, 0, 15, 24, 32, 56, 57, 58, 113, 114, 118, 133, 134, 139, 144, 158, 160, 165, 170, 178, 221, 235, 247], "ζ = 1/4*": [14, 15, 23, 24, 32, 36, 53, 53, 63, 113, 114, 114, 132, 133, 143, 144, 152, 165, 166, 170, 177, 223, 238, 244], "ζ = 1/2*": [22, 26, 30, 31, 33, 45, 47, 62, 71, 106, 111, 114, 131, 135, 144, 145, 150, 167, 167, 172, 175, 226, 241, 243], "ζ = 3/4*": [22, 26, 31, 32, 39, 40, 45, 50, 90, 104, 109, 114, 129, 137, 143, 144, 155, 167, 168, 171, 173, 229, 239, 248], "ζ = 1": [15, 28, 29, 31, 32, 38, 44, 49, 98, 103, 108, 113, 128, 140, 141, 142, 159, 166, 167, 170, 173, 231, 238, 251]}, "(0, ζ, 0)": {"ζ = 0": [0, 0, 0, 15, 24, 32, 56, 57, 58, 113, 114, 118, 133, 134, 139, 144, 158, 160, 165, 170, 178, 221, 235, 247], "ζ = 1/4*": [12, 13, 19, 30, 32, 33, 55, 55, 61, 110, 115, 118, 133, 135, 136, 148, 157, 158, 167, 171, 176, 223, 237, 245], "ζ = 1/2*": [16, 27, 28, 33, 34, 48, 50, 60, 67, 103, 116, 116, 131, 132, 141, 151, 154, 157, 169, 173, 174, 226, 240, 245], "ζ = 3/4*": [16, 30, 32, 32, 36, 42, 49, 54, 86, 101, 114, 114, 129, 135, 145, 149, 151, 160, 167, 170, 176, 226, 242, 248], "ζ = 1": [13, 29, 30, 30, 33, 42, 48, 53, 96, 100, 110, 112, 128, 141, 144, 146, 152, 162, 164, 172, 176, 226, 243, 250]}, "(0, 0, ζ)": {"ζ = 0": [0, 0, 0, 15, 24, 32, 56, 57, 58, 113, 114, 118, 133, 134, 139, 144, 158, 160, 165, 170, 178, 221, 235, 247], "ζ = 1/4*": [8, 9, 18, 22, 26, 30, 54, 56, 57, 112, 114, 119, 134, 135, 140, 144, 158, 159, 166, 170, 177, 222, 236, 248], "ζ = 1/2*": [15, 15, 24, 25, 29, 41, 52, 54, 57, 107, 116, 120, 134, 139, 142, 143, 157, 158, 166, 171, 175, 224, 238, 250], "ζ = 3/4*": [17, 19, 19, 29, 32, 48, 50, 53, 67, 97, 117, 121, 135, 143, 143, 143, 156, 158, 166, 171, 173, 226, 240, 253], "ζ = 1": [13, 20, 21, 31, 34, 48, 49, 52, 80, 87, 118, 121, 136, 143, 144, 144, 155, 159, 166, 170, 172, 227, 240, 254]}}, "density_of_states": {"bin_width_cm-1": 20, "percent_of_modes": [3, 17, 13, 2, 4, 11, 10, 12, 16, 0, 0, 5, 7]}, "mean_frequency_cm-1": 117, "mean_frequency_by_element_cm-1": {"Ag": 78, "Cd": 88, "Ge": 183, "Te": 110, "Se": 144}, "debye_temperature_of_the_mean_frequency_K": 224, "widest_gap_cm-1": 43, "branch_groups": [{"branches": 12, "range_cm-1": [0, 121], "kinetic_energy_percent": {"Ag": 38, "Te": 23, "Cd": 17, "Se": 14}}, {"branches": 9, "range_cm-1": [128, 178], "kinetic_energy_percent": {"Se": 40, "Te": 33, "Ag": 16, "Cd": 11}}, {"branches": 3, "range_cm-1": [221, 254], "kinetic_energy_percent": {"Ge": 65, "Se": 24, "Te": 11}}], "zero_point_energy_meV_per_atom": 21.7, "vibrational_free_energy_meV_per_atom": {"50 K": 19, "100 K": 11, "200 K": -20, "298 K": -62, "600 K": -234, "1000 K": -524}, "vibrational_entropy_J_per_K_mol_atoms": {"50 K": 10.5, "100 K": 21.4, "200 K": 36.3, "298 K": 45.7, "600 K": 62.9, "1000 K": 75.5}, "isochoric_heat_capacity_J_per_K_mol_atoms": {"50 K": 12.1, "100 K": 19.2, "200 K": 23.1, "298 K": 24.1, "600 K": 24.7, "1000 K": 24.9}, "isochoric_specific_heat_at_298_K_J_per_g_K": 0.237, "mean_on_site_force_constant_N_per_m": {"Ag": 55, "Cd": 69, "Ge": 169, "Te": 115, "Se": 114}, "rms_displacement_along_one_axis_at_298_K_Å": {"Ag": 0.22, "Cd": 0.169, "Ge": 0.119, "Te": 0.159, "Se": 0.147}, "rms_displacement_along_one_axis_at_0_K_Å": {"Ag": 0.058, "Cd": 0.051, "Ge": 0.044, "Te": 0.045, "Se": 0.048}, "rms_displacement_by_axis_at_298_K_Å": {"Ag": {"a": 0.238, "b": 0.203, "c": 0.216}, "Cd": {"a": 0.167, "b": 0.158, "c": 0.182}, "Ge": {"a": 0.12, "b": 0.119, "c": 0.118}, "Te": {"a": 0.197, "b": 0.129, "c": 0.141}, "Se": {"a": 0.128, "b": 0.168, "c": 0.141}}}, "ground_state": {"method": "r²SCAN+rVV10", "program": "dft", "energy_above_hull_meV_per_atom": 44, "magnetic_order": "none"}, "notes_on_the_results": {"notes": ["For the interpolation, each force constant is shared among its pair's periodic images, with weights that fall as the seventh power of their distance, and the shares are then adjusted to meet Born and Huang's conditions of rotational invariance and zero stress. That leaves the modes at the superlattice's own wavevectors as they were calculated.", "The zone's boundary is listed only where a wave doubles the cell. The softest mode there has 60% of its kinetic energy on Ag and 32% on Te. Ag moves furthest.", "It's calculated as a metal, without LO–TO splitting, so if the real crystal has a gap, the top of each band of modes may be too low.", "The dispersion's lines are in the reciprocal axes of the conventional cell, and run from Γ up to the wave that doubles the primitive cell. A point with * is interpolated, which is least sure for the lowest branches, and can make a real mode imaginary, or an imaginary one real."]}, "run_times": {"this_property": ["r²SCAN+rVV10 single point, 87 runs: from 23 s (8 atoms, 480 k-points) to 3.5 min (16 atoms, 480 k-points) on 16 vCPUs, summing to 2.3 h.", "phonopy, phonon spectrum and thermal properties from given force constants (8 atoms): 1 s on 4 vCPUs (AMD EPYC).", "phonopy, phonon spectrum and thermal properties from given force constants (8 atoms): 1 s on 1 vCPU (Intel Xeon).", "phonopy, phonon density of states from given force constants (8 atoms): 1 s on 1 vCPU (Intel Xeon).", "phonopy, phonon dispersion from given force constants (8 atoms): 1 s on 1 vCPU (Intel Xeon).", "Together these used 37 vCPU-hours."]}}